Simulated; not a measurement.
{"step": "CH2C* → CHC* + H*", "face": "η₂-CuAl(001)", "about": "Part of a network of reactions for the thermal atomic layer deposition of CuAl on itself. The slab was cut from the crystal at rev-vdW-DF2's lattice (a = 12.064, b = 4.085, c = 6.914 Å), and is 11.3 Å thick, with its lowest 70% of atoms held and Al and Cu outermost. That cell is monoclinic, with β = 124.9°. In rev-vdW-DF2 it had the lowest surface energy of 43 endings of 6 low-index faces that aren't polar, each in its smallest cell, at chemical potentials midway between those of the film's equilibria with its two neighbouring solids. In rev-vdW-DF2's tests of this slab with Cl, CO and an adatom, a finer k-mesh than the energies' moved an energy of adsorption by up to 0.02 eV (1.6%), a wider cell (where the site was the same) by 0.01 eV (1.1%), and more held layers by 0.05 eV (3.6%), where the percentages are of those energies' mean size. The film is taken to be this form of the crystal, though it may grow in another, or be amorphous.", "method": "Plane-wave PAW DFT in our DFT code. rev-vdW-DF2 made the structures and vibrations, from starts that learned potentials proposed, and r²SCAN+rVV10, optB88-vdW and RPBE are single points on those structures. optB88-vdW is close kin to rev-vdW-DF2, so their agreement shows little, and RPBE has no dispersion, so it binds large fragments too weakly. A star marks what is adsorbed. Each fragment is alone in its cell on a clean face, where a film that grows is crowded and rough. Energies are electronic, with no zero-point energy unless they say so. The slab is Al60Cu55, with its lowest 80 atoms held, in a cell of 1.23 nm² by 27.5 Å, with a dipole correction. Its k-mesh is 2×2 shifted for structures and 3×3 shifted for energies, which are extrapolated from a Gaussian smearing of 0.2 eV. Each energy had a search for lower electronic states. rev-vdW-DF2's also tested for a magnet, and the other methods have spin only where it found one. Wavenumbers are with the slab held still, so by the reduced mass the stretch of a bond to one of its atoms is too low, by up to about half where that atom is much the lighter. Reactants and products are each at their lowest found, and apart, from runs that aren't among those timed here. Atoms count as bonded within 1.22 times the sum of their covalent radii plus 0.1 Å, and hollows of different stacking aren't told apart.", "search": "The learned potential PET-MAD began 18 scans and 40 guesses with the bonds half made, and refined the lowest, which it also tried at 24 other places. Another learned potential climbed from 32 copies of the lowest tops. DFT tried 4 of the lowest paths, and a lower one may exist. Moves between sites and conformers are taken to be faster than the step. One calculator jumped between all these structures, which is the likely cause of any warning on its trajectory's energy.", "known_errors": ["Against 15 barriers of small molecules on Ru, Rh, Ir and NiAl, derived from measurements (three are those of functionals that match molecular beams, one of them RPBE), the mean absolute error was 0.41 eV (46% of the mean size) in rev-vdW-DF2, 0.50 (55%) in r²SCAN+rVV10, 0.35 (39%) in optB88-vdW and 0.16 (18%) in RPBE. On average rev-vdW-DF2 put the 7 from the gas 0.56 eV (77%) too low, the 5 splittings on the surface 0.29 eV (31%) too low and the 3 recombinations 0.28 eV (22%) too high. In rev-vdW-DF2, 29 differences between them of over 0.2 eV (0.87 on average) were 58% off, and 86% had the right sign. So rev-vdW-DF2 missed our pass mark (0.2 eV and 25%, with differences under 50% off and 85% right in sign). RPBE met it. Trends between faces are barely tested. No measured case had a halogen, a precursor or a large ligand, or was on Mo or a silicide.", "A random 162 steps were searched again on PET-MAD alone, about three times as hard and from another seed. In rev-vdW-DF2 its top was over 0.1 eV lower (about 14% of a typical barrier) in 24, and that much higher in 11. Only 10 of the lower ones were converged saddles that lead to the products, and those were at most 0.5 eV lower.", "As a test of the program alone, VASP made r²SCAN+rVV10 single points on the same structures for 1099 steps of smaller fragments without spin. Its barriers differed from our DFT code's by a mean 0.004 eV (0.6% of their mean size), and by at most 0.03."], "outcome": "The top is a saddle that was converged on DFT's forces, with a negative curvature along its mode. DFT relaxations from its two sides gave the structures before and after it. Those could stop at 0.05 eV/Å, so either may be a shelf and no true minimum.", "top_above_the_reactants_eV": {"rev-vdW-DF2": 1.07, "r²SCAN+rVV10": 1.05, "optB88-vdW": 1.1, "RPBE": 1.21, "range": "0.16 eV, 14% of their mean size (0.05 eV without RPBE)"}, "reaction_energy_eV": {"rev-vdW-DF2": 0.54, "r²SCAN+rVV10": 0.46, "optB88-vdW": 0.5, "RPBE": 0.63, "range": "0.17 eV, 32% of their mean size (0.08 eV without RPBE)", "signs": "agree"}, "rates": {"about": "By transition-state theory, at kT/h over the highest in free energy of the top and the two sides, with no tunnelling, diffusion or count of equivalent paths. Where two fragments meet, a constant is per site, and is to be multiplied by both coverages. The adsorbate's atoms vibrate harmonically on a rigid slab, with imaginary modes and those under 50 cm⁻¹ raised to that, which understates the entropy of what is loosely bound.", "°C": [200, 300, 400], "forward": {"rev-vdW-DF2_zero_point_change_to_the_top_eV": -0.19, "rev-vdW-DF2_prefactor_over_the_top_at_300_°C_per_s": "3.9e+12", "log10_rate_constant_per_s": {"rev-vdW-DF2": [3.1, 4.8, 6.0], "r²SCAN+rVV10": [3.3, 5.0, 6.2], "optB88-vdW": [2.8, 4.6, 5.8], "RPBE": [1.6, 3.6, 5.0], "range": [1.7, 1.4, 1.2], "range_without_RPBE": [0.5, 0.4, 0.4]}}, "backward": {"rev-vdW-DF2_zero_point_change_to_the_top_eV": -0.02, "rev-vdW-DF2_prefactor_over_the_top_at_300_°C_per_s": "2.3e+12", "log10_rate_constant_per_s": {"rev-vdW-DF2": [7.0, 7.9, 8.6], "r²SCAN+rVV10": [6.4, 7.4, 8.1], "optB88-vdW": [6.3, 7.4, 8.1], "RPBE": [6.5, 7.5, 8.2], "range": [0.7, 0.5, 0.5], "range_without_RPBE": [0.7, 0.5, 0.5]}}}, "in_rev-vdW-DF2": {"apart": {"CH2C*": "C to 2 Al", "CHC*": "C to 2 Al; C to 1 Al", "H*": "H to 1 Al"}, "along_the_path": {"before": {"eV_against_the_top_on_the_structures_mesh": -0.93, "parting_C2–H4_Å": 1.1, "bonded": "C to 2 Al; C to 1 Al"}, "top": {"eV_against_the_top_on_the_structures_mesh": 0.0, "parting_C2–H4_Å": 1.54, "bonded": "C to 2 Al; C to 1 Al; H to 1 Al"}, "after": {"eV_against_the_top_on_the_structures_mesh": -0.49, "parting_C2–H4_Å": 2.97, "bonded": "C to 2 Al; C to 1 Al; H to 1 Al"}}, "at_the_top": {"bonds_to_the_slab_Å": {"C1–Al(s)": [1.98, 2.35], "C2–Al(s)": [2.23], "H4–Al(s)": [1.76]}, "own_bonds_Å": {"C1–C2": 1.3, "C2–H3": 1.09}, "bader_charge_e": -1.59, "bader_charges_e": {"C1": -0.79, "C2": -0.47, "H3": 0.11, "H4": -0.44}, "work_function_eV": {"clean": 4.09, "with_it": 4.19}, "largest_move_of_a_slab_atom_Å": 0.43, "wavenumbers_cm-1": "819i 190 223 327 367 418 595 739 837 1239 1631 3129", "structure_Å": "C1 0.00 0.00 1.58; C2 1.19 -0.27 2.03; H3 1.83 0.00 2.86; H4 1.86 -1.59 1.61; Al(s) 1.67 0.80 0.13; Al(s) -1.36 -0.59 0.26; Al(s) 2.01 -2.69 0.24"}}, "run_times": ["a search for a fragment's poses with the learned potential PET-MAD (119 atoms): 259 s on 16 vCPUs (AMD EPYC).", "a search for a step's saddles with the learned potential PET-MAD (119 atoms): 572 s on 16 vCPUs (AMD EPYC).", "rev-vdW-DF2 search for a saddle and its ends in our DFT code, with the learned potential PET-MAD choosing the steps, 2 runs (119 atoms): 1,466 to 2,811 s each on 16 vCPUs (Intel Xeon).", "rev-vdW-DF2 relaxation of a slab in our DFT code (115 atoms): 109 s on 16 vCPUs (Intel Xeon).", "rev-vdW-DF2 single point on a slab in our DFT code, with a search for lower electronic states, 3 runs (115 to 119 atoms): 61 to 1,226 s each on 16 vCPUs (Intel Xeon).", "r²SCAN+rVV10 single point on a slab in our DFT code, with a search for lower electronic states, 2 runs (115 to 119 atoms): 171 to 298 s each on 16 vCPUs (AMD EPYC).", "optB88-vdW single point on a slab in our DFT code, with a search for lower electronic states, 2 runs (115 to 119 atoms): 69 to 266 s each on 16 vCPUs (AMD EPYC, Intel Xeon).", "RPBE single point on a slab in our DFT code, with a search for lower electronic states, 2 runs (115 to 119 atoms): 43 to 98 s each on 16 vCPUs (AMD EPYC, Intel Xeon).", "searches for saddles and their ends with a learned potential, and not DFT (119 atoms): 13 s on one shared H100.", "rev-vdW-DF2 force constants of an adsorbate by finite differences in our DFT code (119 atoms): 600 s on 16 vCPUs (AMD EPYC)."]}